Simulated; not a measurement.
{"formula": "Cu2AuPSe4", "space_group": "I-42m", "property": "surface energy and work function", "of": {"face": "(0 0 1)", "termination": "half a plane of Cu, with 2 Se at 1.28 Å beneath it as cut"}, "method": {"name": "r²SCAN on a slab", "program": "dft", "known_error": "In our r²SCAN tests, work functions were 0.2 eV too low on average and up to 0.7 (37 faces of 16 crystals), and five elements' mean surface energies within 21% of measurement; compounds' are untested."}, "notes": ["The surface stress is rough: in our test on one face of a metal, it went from 0.8 to 1.9 N/m with the mesh and the thickness.", "The cut leaves half of one plane on each side, and a face that ends in a whole plane can have very different values.", "The cut breaks 12.3 Cu–Se (2.40 Å) bonds per nm², for the two new faces together.", "The slab is bare and stoichiometric. A learned potential (PET-OMat) chose its cut and starting positions, from which r²SCAN relaxed it. A reconstruction may have been missed, and no other thickness was tried.", "The values leave out spin–orbit coupling.", "The remaining notes are on the crystal's structure and ground state.", "The ground state's two gaps alone don't show whether spin–orbit coupling has inverted the bands.", "r²SCAN puts Cu's and Ag's filled d levels too high, so such a compound's gap is typically 0.6 to 1.1 eV too narrow, and can close."], "caution": "Some of these results are doubtful; see the notes after them.", "structure": {"cell": {"a": 5.71, "c": 10.594}, "sites": [["Cu", "4d", 0, 0.5, 0.25], ["Au", "2a", 0, 0, 0], ["P", "2b", 0, 0, 0.5], ["Se", "8i", 0.2255, 0.2255, 0.3706]], "relaxed_in": "r²SCAN", "starting_structure": "a calculated one from the Alexandria database", "slab": {"atoms": 24, "thickness_A": 15.9, "surface_cell": {"a": 5.71, "b": 5.71, "gamma": 90.0}}}, "values": {"surface_energy_J_per_m2": 0.26, "work_function_eV": null, "tensile_surface_stress_averaged_over_directions_N_per_m": 0.2, "outer_atoms_move_out_from_slab_middle_A": {"Cu": -1.16}}, "ground_state": {"method": "r²SCAN", "program": "dft", "energy_above_hull_meV_per_atom": 58, "magnetic_order": "none"}, "notes_on_the_results": {"notes": ["The crystal has next to no gap, but the slab has one of 0.72 eV, and its Fermi level is taken at the middle of that. So its levels are unreliable, and aren't given as values.", "Relaxing moves Cu atoms by up to 1.2 Å, so the values are of a face that has rearranged, and may no longer end as it was cut.", "The atoms of so soft a crystal can stay where the learned potential left them, with forces under the limit, so the outer atoms' moves are unsure."]}, "run_times": {"this_property": ["The learned potential PET-OMat, first guess at the structure, which DFT may not use (8 atoms): 6 s on 4 vCPUs (AMD EPYC).", "The learned potential PET-OMat, screening and relaxations of candidate slabs, 3 runs (at most 112 atoms): from 66 s (1 face) to 6.4 min (13 faces) on 16 vCPUs (AMD EPYC), summing to 8.7 min.", "r²SCAN relaxation in a fixed cell, 4 runs (cell with vacuum): from 34 s (24 atoms, 49 k-points, 5 steps) to 3.0 min (48 atoms, 21 k-points, 12 steps) on 16 vCPUs, summing to 6.7 min.", "r²SCAN single point, 5 runs: from 35 s (16 atoms, 650 k-points) to 2.2 min (24 atoms, 81 k-points, cell with vacuum) on 16 vCPUs, summing to 5.4 min.", "r²SCAN single point, 2 runs (8 atoms): 2.7 min (1,300 k-points) and 2.9 min (1,377 k-points) on 4 vCPUs (Intel Xeon).", "r²SCAN single point with band energies (24 atoms, 100 k-points, bands at 28 k-points, cell with vacuum): 45 s on 16 vCPUs (AMD EPYC).", "Together these used 6.1 vCPU-hours.", "These runs were for 4 cuts of its faces together."]}}